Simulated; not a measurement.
{"material": "amorphous SiO₂/largely crystalline HfO₂ with an oxide layer of 75% Zr and 25% Y", "family": "dipole layers between amorphous silica and largely crystalline hafnia", "design": {"dopant": "Y", "codopant": "Zr", "share": 75}, "added_cations_1e14_per_cm2": {"Y": 1.81, "Zr": 5.44}, "method": "Learned potentials made this structure. NEP89 quenched the two films, and PET-MAD relaxed them, and then, with every mass set to 25 u, melted the middle of the stack at 5000 K, held it at 3200 K for 4.5 ps, cooled it to 1400 K in 9 ps and then to 100 K, and relaxed it. r²SCAN at 500 eV (PAW, Γ point, dipole correction) then relaxed it for up to 12 steps, towards 0.12 eV/Å. Atoms tagged 0 stayed where the potentials put them, and those tagged 2 moved as one body. The undoped stacks' and crystalline oxides' values were calculated beforehand in the DFT code, with the same PAW files. A threshold shift is the vacuum step of a blank, which is the same stack with a layer of HfO₂, less this stack's.", "check_against_measurements": "This method missed its check: for six elements, differences between mean shifts were 0.32 V off, where 0.25 was allowed and predicting no change gives 0.44. That supports a large change's direction, and not its size. The other quantities are unchecked. Measured with Y alone, in other stacks: −0.14 V for 0.1 nm of its oxide, and −0.22 V for 0.7 nm (Zheng et al., IEEE Transactions on Electron Devices, 2022). No measured shift was compared for Zr.", "limits": "There is no silicon channel, gate metal or fixed charge, and the layer was put at the interface by hand. The potentials have no explicit long-range electrostatics. PET-MAD's energies favour large dipoles more than r²SCAN's do, so it probably exaggerates differences between layers. The slab's free faces can set its gap. The melt's height is fixed by an assumed volume for each oxide, which the added thickness mostly repeats.", "note": "This is one small glass. Its step scatters from glass to glass by 0.6 to 1.2 V, depending on the layer, so only the mean of many is a prediction. A state's shares are as the DFT code divides it among the atoms, and another division would give other shares.", "zero_of_the_shifts": "The blank only adds HfO₂ to HfO₂, which should shift nothing, yet its vacuum step lies 0.26 ± 0.05 V from that of the stack with no layer, for an unknown cause. So the zero of these shifts is unsure by about that much, and those from the blank were mostly more negative than the measured ones. This layer's mean shift is negative from the blank and positive from the stack with no layer, so the calculation doesn't show which way it moves a threshold.", "threshold_shift_of_all_cells_V": {"mean": -0.12, "standard_error": 0.061, "cells": 127, "mean_from_the_stack_with_no_layer": 0.141}, "r2SCAN": {"vacuum_step_hafnia_less_silica_eV": -1.584, "slab_gap_eV": 4.185, "highest_filled_state_shares": {"O": 0.94, "Si": 0.0, "Hf": 0.04, "Zr": 0.01, "Y": 0.0}, "lowest_empty_state_shares": {"O": 0.39, "Si": 0.0, "Hf": 0.35, "Zr": 0.25, "Y": 0.0}, "threshold_shift_V": 0.788, "largest_force_left_eV_per_angstrom": 0.099, "dopants": {"Y": {"effective_coordination_number": 4.84, "oxygen_bond_angstrom": 2.267, "share_of_its_oxygens_on_Si": 0.6, "share_of_its_oxygens_on_Hf": 0.4}, "Zr": {"effective_coordination_number": 5.34, "oxygen_bond_angstrom": 2.092, "share_of_its_oxygens_on_Si": 0.32, "share_of_its_oxygens_on_Hf": 0.61}}, "Si_O_Si_bridges": 43, "oxygens_on_one_Si": 10, "O_O_bonds": 0}, "structure_from_the_learned_potentials": {"cell_angstrom": [10.5, 10.5, 29.0], "elements": "O Si O O Si O O O Si O O O Si Si O O Si O O Si Si Si O O O O O O O Si Si O O Si O Si Si O Si O O O O O O O Si O O Si O Si O Si O Si O O O Si O O O Si O O Si Si O O O O O O Hf O O Hf O Hf O Hf O O Hf O O O O O O Hf O O Hf Hf O O Hf O Hf O O O O O O Hf Hf Hf O Hf O Hf Hf O Hf O O O O Hf O O O Hf Hf O O Hf O O O Hf O O Hf O O O Hf O O O Zr Zr O O O Y O Zr O O O O O O O Zr Y O Zr Zr O O O", "tags": "11101001111001111000000001101101110011010000100011111010011010010000101122212222121121212211212111112211211111222112112211221221122212111222122111111111111111111111111", "positions_angstrom": [[9.598, 9.326, 10.273], [4.742, 4.603, 15.231], [5.976, 6.192, 9.079], [5.727, 4.44, 7.302], [3.997, 8.174, 11.69], [9.86, 3.636, 5.902], [4.069, 10.345, 7.641], [5.525, 7.863, 12.309], [0.507, 1.676, 12.031], [6.886, 3.907, 9.691], [2.881, 7.415, 12.545], [3.89, 1.062, 5.298], [5.192, 7.603, 6.086], [6.143, 1.189, 11.046], [0.962, 4.815, 10.141], [3.159, 5.83, 9.145], [1.549, 6.078, 9.301], [2.062, 2.992, 5.651], [9.553, 6.292, 6.06], [6.739, 4.906, 8.459], [4.602, 10.347, 6.095], [10.162, 10.208, 6.528], [0.714, 2.523, 7.838], [4.682, 3.587, 5.214], [3.867, 2.398, 7.557], [7.693, 8.453, 13.178], [3.144, 1.176, 9.793], [0.279, 1.008, 5.731], [8.911, 2.381, 8.975], [8.483, 8.628, 9.348], [3.622, 2.554, 5.937], [1.689, 9.722, 10.306], [2.011, 1.049, 12.243], [6.894, 8.639, 11.76], [6.201, 0.14, 6.263], [4.479, 6.776, 8.93], [0.523, 8.742, 10.793], [0.303, 1.54, 10.395], [4.22, 1.172, 8.583], [5.609, 1.235, 9.47], [7.399, 4.626, 5.326], [4.439, 8.884, 5.388], [8.222, 4.952, 7.773], [5.248, 6.187, 5.291], [5.157, 1.711, 12.195], [1.017, 6.368, 7.767], [5.783, 4.693, 5.709], [9.318, 7.638, 8.396], [1.001, 7.337, 10.155], [0.134, 4.571, 11.544], [3.84, 9.795, 11.738], [2.709, 0.232, 11.031], [4.021, 0.704, 16.055], [8.778, 4.847, 6.226], [6.634, 10.162, 11.402], [7.301, 9.563, 6.766], [8.658, 9.953, 5.987], [0.68, 3.263, 12.352], [9.902, 0.97, 12.948], [10.303, 7.266, 7.151], [7.554, 1.995, 11.196], [10.142, 0.188, 8.082], [4.367, 7.405, 7.456], [8.19, 3.116, 10.232], [7.586, 9.566, 8.368], [0.325, 8.695, 6.498], [10.347, 1.604, 8.849], [0.586, 2.57, 6.223], [9.124, 4.161, 11.05], [6.732, 8.081, 6.363], [7.525, 7.912, 10.465], [4.262, 7.862, 10.117], [8.813, 9.42, 21.772], [5.314, 6.698, 21.971], [1.815, 8.172, 23.357], [2.415, 2.233, 19.373], [3.556, 1.776, 23.78], [0.06, 0.335, 22.25], [5.307, 4.168, 21.774], [0.061, 5.584, 22.257], [9.895, 3.883, 15.715], [5.316, 8.171, 23.361], [3.591, 4.938, 19.966], [2.08, 8.592, 15.258], [7.062, 0.334, 22.258], [4.702, 8.195, 15.035], [7.06, 1.773, 23.786], [6.367, 5.26, 17.857], [0.064, 9.467, 23.724], [1.812, 6.697, 21.969], [5.292, 5.606, 14.073], [8.689, 4.072, 19.638], [1.81, 1.448, 21.965], [10.031, 8.33, 14.854], [8.808, 2.92, 23.362], [1.884, 9.098, 19.687], [3.614, 0.014, 19.862], [0.103, 8.018, 19.955], [6.939, 1.448, 18.744], [7.144, 5.418, 20.209], [1.808, 2.919, 23.358], [7.067, 9.467, 23.734], [0.024, 5.307, 20.144], [4.206, 5.541, 16.439], [3.563, 7.027, 23.78], [1.689, 2.319, 16.971], [7.042, 2.886, 20.114], [5.5, 4.327, 19.512], [0.2, 1.254, 18.122], [0.495, 9.022, 16.404], [0.06, 1.772, 23.782], [3.562, 5.584, 22.256], [8.813, 6.698, 21.97], [3.503, 1.237, 18.034], [1.759, 3.992, 19.667], [8.811, 1.45, 21.968], [0.136, 6.567, 18.534], [1.65, 7.745, 17.797], [3.566, 9.47, 23.732], [0.065, 7.025, 23.785], [5.054, 2.594, 18.451], [8.854, 9.344, 19.629], [5.319, 9.418, 21.776], [5.312, 1.446, 21.972], [9.406, 8.081, 17.727], [8.815, 8.171, 23.358], [7.061, 5.583, 22.259], [3.488, 7.967, 20.032], [3.504, 3.576, 14.909], [3.561, 0.334, 22.255], [7.051, 4.216, 23.735], [1.818, 9.419, 21.771], [1.723, 6.0, 15.299], [5.308, 2.922, 23.36], [7.069, 0.02, 20.2], [0.129, 0.087, 20.011], [5.452, 9.736, 16.194], [8.802, 4.17, 21.777], [7.065, 7.024, 23.786], [1.808, 4.168, 21.775], [7.467, 6.965, 17.561], [0.053, 4.216, 23.731], [3.557, 4.219, 23.732], [10.349, 2.891, 19.302], [1.378, 4.076, 15.965], [6.381, 7.25, 14.397], [1.376, 4.976, 17.867], [7.028, 8.372, 16.146], [8.953, 5.477, 17.978], [4.926, 1.823, 14.301], [7.101, 8.157, 19.167], [3.235, 7.289, 16.347], [6.066, 3.556, 15.433], [0.382, 8.695, 12.384], [0.254, 5.793, 12.597], [4.511, 8.349, 17.624], [8.723, 0.414, 18.352], [1.723, 10.324, 17.968], [7.623, 6.032, 15.581], [7.969, 4.177, 16.277], [8.852, 10.174, 14.252], [6.595, 0.37, 14.951], [1.115, 7.313, 13.628], [5.112, 9.0, 19.591], [10.172, 0.298, 16.218], [8.08, 2.929, 17.833], [5.537, 0.086, 18.087]]}, "structure_after_r2SCAN": {"cell_angstrom": [10.5, 10.5, 29.0], "elements": "O Si O O Si O O O Si O O O Si Si O O Si O O Si Si Si O O O O O O O Si Si O O Si O Si Si O Si O O O O O O O Si O O Si O Si O Si O Si O O O Si O O O Si O O Si Si O O O O O O Hf O O Hf O Hf O Hf O O Hf O O O O O O Hf O O Hf Hf O O Hf O Hf O O O O O O Hf Hf Hf O Hf O Hf Hf O Hf O O O O Hf O O O Hf Hf O O Hf O O O Hf O O Hf O O O Hf O O O Zr Zr O O O Y O Zr O O O O O O O Zr Y O Zr Zr O O O", "tags": "11101001111001111000000001101101110011010000100011111010011010010000101122212222121121212211212111112211211111222112112211221221122212111222122111111111111111111111111", "positions_angstrom": [[9.611, 9.338, 10.287], [5.146, 4.4, 14.875], [5.957, 6.163, 9.101], [5.727, 4.44, 7.302], [4.087, 8.121, 11.611], [9.86, 3.636, 5.902], [4.069, 10.345, 7.641], [5.624, 7.779, 12.158], [0.606, 1.702, 11.98], [6.896, 3.898, 9.689], [2.987, 7.238, 12.342], [3.89, 1.062, 5.298], [5.192, 7.603, 6.086], [6.195, 1.11, 10.889], [0.931, 4.807, 10.065], [3.158, 5.853, 9.185], [1.547, 6.091, 9.29], [2.062, 2.992, 5.651], [9.553, 6.292, 6.06], [6.739, 4.906, 8.459], [4.602, 10.347, 6.095], [10.162, 10.208, 6.528], [0.714, 2.523, 7.838], [4.682, 3.587, 5.214], [3.867, 2.398, 7.557], [7.872, 8.333, 12.943], [3.224, 1.156, 9.84], [0.279, 1.008, 5.731], [8.908, 2.362, 8.949], [8.518, 8.647, 9.317], [3.622, 2.554, 5.937], [1.731, 9.736, 10.298], [2.076, 1.041, 12.242], [6.957, 8.566, 11.609], [6.201, 0.14, 6.263], [4.479, 6.776, 8.93], [0.557, 8.766, 10.781], [0.368, 1.561, 10.362], [4.22, 1.172, 8.583], [5.679, 1.215, 9.333], [7.399, 4.626, 5.326], [4.439, 8.884, 5.388], [8.222, 4.952, 7.773], [5.248, 6.187, 5.291], [5.146, 1.593, 11.983], [1.017, 6.368, 7.767], [5.783, 4.693, 5.709], [9.318, 7.638, 8.396], [1.0, 7.346, 10.156], [0.147, 4.529, 11.47], [3.854, 9.721, 11.804], [2.78, 0.196, 11.059], [4.37, 0.442, 15.738], [8.778, 4.847, 6.226], [6.672, 10.078, 11.235], [7.301, 9.563, 6.766], [8.658, 9.953, 5.987], [0.809, 3.286, 12.286], [9.969, 1.033, 12.864], [10.303, 7.266, 7.151], [7.577, 1.927, 11.142], [10.142, 0.188, 8.082], [4.367, 7.405, 7.456], [8.186, 3.081, 10.206], [7.586, 9.566, 8.368], [0.325, 8.695, 6.498], [10.347, 1.604, 8.849], [0.586, 2.57, 6.223], [9.135, 4.07, 11.066], [6.732, 8.081, 6.363], [7.576, 7.816, 10.34], [4.302, 7.957, 10.017], [9.268, 9.167, 21.365], [5.769, 6.444, 21.564], [2.27, 7.919, 22.95], [2.796, 1.977, 18.993], [4.011, 1.523, 23.374], [0.516, 0.082, 21.844], [5.762, 3.915, 21.368], [0.516, 5.331, 21.851], [10.332, 3.669, 15.32], [5.771, 7.918, 22.955], [4.04, 4.681, 19.562], [2.395, 8.411, 14.947], [7.517, 0.08, 21.851], [5.038, 7.974, 14.716], [7.515, 1.52, 23.379], [6.808, 4.983, 17.471], [0.519, 9.214, 23.317], [2.267, 6.444, 21.562], [5.664, 5.368, 13.68], [9.121, 3.831, 19.221], [2.266, 1.195, 21.558], [10.302, 8.037, 14.732], [9.263, 2.667, 22.955], [2.332, 8.833, 19.306], [4.041, -0.229, 19.5], [0.555, 7.766, 19.597], [7.386, 1.202, 18.333], [7.601, 5.18, 19.799], [2.263, 2.666, 22.952], [7.522, 9.214, 23.328], [0.474, 5.066, 19.747], [4.649, 5.375, 16.068], [4.019, 6.774, 23.374], [2.092, 2.107, 16.599], [7.492, 2.639, 19.693], [5.942, 4.072, 19.112], [0.641, 1.051, 17.767], [0.887, 8.843, 16.144], [0.515, 1.519, 23.375], [4.017, 5.331, 21.849], [9.268, 6.445, 21.563], [3.929, 0.989, 17.708], [2.202, 3.764, 19.264], [9.266, 1.197, 21.562], [0.561, 6.322, 18.161], [2.067, 7.52, 17.461], [4.021, 9.216, 23.326], [0.52, 6.772, 23.378], [5.476, 2.347, 18.068], [9.284, 9.095, 19.24], [5.774, 9.165, 21.369], [5.767, 1.193, 21.565], [9.789, 7.853, 17.439], [9.27, 7.918, 22.952], [7.516, 5.33, 21.852], [3.937, 7.717, 19.692], [3.877, 3.388, 14.612], [4.016, 0.081, 21.848], [7.506, 3.962, 23.329], [2.273, 9.166, 21.365], [2.082, 5.812, 14.973], [5.763, 2.668, 22.954], [7.516, -0.214, 19.798], [0.562, -0.159, 19.624], [5.817, 9.493, 15.866], [9.257, 3.917, 21.371], [7.521, 6.77, 23.38], [2.263, 3.915, 21.368], [7.894, 6.702, 17.221], [0.509, 3.962, 23.325], [4.012, 3.966, 23.326], [10.78, 2.674, 18.932], [1.808, 3.839, 15.57], [6.727, 6.993, 14.105], [1.821, 4.755, 17.483], [7.355, 8.101, 15.849], [9.399, 5.224, 17.569], [5.254, 1.609, 14.073], [7.498, 7.899, 18.811], [3.598, 7.081, 15.984], [6.448, 3.345, 15.078], [0.456, 8.728, 12.384], [0.197, 5.769, 12.488], [4.838, 8.153, 17.288], [9.167, 0.172, 17.977], [2.143, 10.096, 17.609], [8.02, 5.796, 15.227], [8.414, 3.927, 15.844], [9.211, 9.942, 13.994], [6.962, 0.157, 14.673], [1.266, 7.154, 13.457], [5.552, 8.748, 19.218], [10.594, 0.111, 15.868], [8.532, 2.674, 17.4], [5.963, -0.159, 17.734]]}, "run_times": ["melt and quench of 2 cells with the learned potential PET-MAD, 64 runs (167 atoms): 2,131 to 6,857 s each on 4 vCPUs (AMD EPYC, Intel Xeon).", "r²SCAN relaxation, 127 runs (167 atoms): 118 to 1,053 s each on 16 vCPUs (AMD EPYC, Intel Xeon).", "HSE06 single point, 4 runs (167 atoms): 379 to 1,100 s each on 16 vCPUs (AMD EPYC)."]}